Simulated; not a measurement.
{"material": "Fd-3m NdMg₂(100) on Pm-3n Cr₃Si(100)", "family": "joints between two conductors", "design": {"substrate": "Cr3Si", "film": "NdMg2", "fit": 1}, "method": "One abrupt interface between two stoichiometric slabs in vacuum, at 0 K, with the film strained to the substrate. Indices are on the axes of each space group's standard setting. Each crystal was relaxed beforehand in r²SCAN+rVV10 in VASP. The learned potential PET-MAD ranked its faces and endings, and with D3 chose the arrangement, and but for magnetic metals and some other magnets set the film's thinning and inner displacements and each slab's far face, which DFT holds as they are. r²SCAN+rVV10 in our DFT code (PAW, 480 eV, dipole correction) relaxed up to 6 Å on each side of the interface, and the same atoms of each slab alone, for up to three pairs of endings. The values are those of the pair with the highest work of separation less the cost of its two cuts, which is the potential's less what the bare slabs gain in DFT.", "check_against_measurements": {"summary": "The works were compared with published values for 30 pairs. The 6 pairs of solid elements, whose values rest on estimated surface energies, were 0.27 J/m² off (root mean square), but the 24 of a metal on a carbide, nitride or boride, mostly measured as liquid drops and then raised by 28% (the median by which the solid metals' calculated surface energies exceed their liquids' measured surface tensions), were 1.3 J/m² too high on average, and their differences hardly beat predicting none (1.15 against 1.26 J/m²). The work functions of 41 faces, nearly all of elements, were 0.31 eV off, and 0.11 eV too low on average. Works between other compounds, and the distance, are unchecked. About a fifth of the library was added after this comparison: most of its magnets, ordered alloys and semimetals, every crystal of over 24 atoms, and those with Pr, Nd or a noble gas.", "properties": {"work of separation": {"bar": "missed, with an error in a change of 1.18 J/m², against a bar of 0.45 and 1.44 for predicting no change", "least_change_taken_as_resolved": "1.45 J/m²"}, "contact potential": {"bar": "missed, with an error in a change of 0.41 eV, against a bar of 0.30 and 0.82 for predicting no change", "least_change_taken_as_resolved": "0.45 eV"}}}, "warnings": ["The 4f electrons of Nd are held in the core, as for a trivalent atom, by pslibrary's PAW files with an added f projector that was set by agreement with VASP.", "Nothing tests how far the two crystals would react in time, or whether this interface could be grown. Other faces, endings or oxygen contents can give very different values."], "substrate": {"formula": "Cr3Si", "space_group": "Pm-3n", "lattice_lengths_A": [4.466, 4.466, 4.466], "face": "(100)", "cells_in_the_ending": 1, "outer_planes_before_relaxing": "Cr₂Si, Cr at 1.1 Å, Cr₂Si at 2.2 Å", "on_the_relaxed_bare_face": "each element's outermost atom lies at a depth of 0.0 Å for Si and 0.3 Å for Cr", "bare_work_function_eV": 4.8}, "film": {"formula": "NdMg2", "space_group": "Fd-3m", "lattice_lengths_A": [8.653, 8.653, 8.653], "face": "(100)", "cells_in_the_ending": 1, "outer_planes_before_relaxing": "Nd, Mg₂ at 1.1 Å, Nd at 2.2 Å", "on_the_relaxed_bare_face": "each element's outermost atom lies at a depth of 0.0 Å for Nd and 0.7 Å for Mg", "note": "The lattice lengths are the unstrained crystal's, and the bare levels the strained film's.", "bare_work_function_eV": 3.09}, "fit": "1 cell of NdMg₂(100) on 2 of Cr₃Si(100), with [01-1] along [011], in 39.9 Å² and 66 atoms; the film is strained by +3.2% and +3.2% in the plane and −2.0% along its normal", "values": {"work_of_separation_J_per_m2": 3.0, "shortest_distance_across_A": 2.74, "contact_potential_eV": -1.72}, "standard_errors": {}, "definitions": {"work_of_separation_J_per_m2": "The energy to part the interface into two relaxed slabs, with the film still strained.", "shortest_distance_across_A": "The shortest distance between an atom of the substrate and one of the film.", "contact_potential_eV": "The film's work function less the substrate's, on the bare faces that join."}, "search": ["the learned potential PET-MAD, with D3's dispersion, relaxed 48 placings of 6 pairs of endings, and has a work of separation of 3.03 J/m² for this one", "Cr₃Si ends, before relaxing and in one cell of its face, in Cr₂Si, Cr at 1.1 Å, Cr₂Si at 2.2 Å", "NdMg₂ ends, before relaxing and in one cell of its face, in Nd, Mg₂ at 1.1 Å, Nd at 2.2 Å", "the potential has no spin, and was given La in place of Nd"], "other_endings": ["in the same DFT with Cr₃Si ending in Cr, Cr₂Si at 1.1 Å, Cr at 2.2 Å, which ranks 0.18 J/m² behind: contact potential −0.96 eV and work of separation 2.79 J/m², with a bare work function of 4.05 eV for Cr₃Si and Nd–Cr nearest across (its joined cell's furthest atom, of Nd, moved 0.98 Å)", "in the same DFT with Cr₃Si ending in Cr, Cr₂Si at 1.1 Å, Cr at 2.2 Å and NdMg₂ ending in Mg, Nd at 1.1 Å, Mg₂ at 2.2 Å (the cut goes through a plane of Mg₂, and leaves it partly filled, with Mg), which ranks 0.24 J/m² behind: contact potential −0.81 eV and work of separation 2.80 J/m², with a bare work function of 4.05 eV for Cr₃Si, a bare work function of 3.24 eV for NdMg₂ and Mg–Si nearest across (its joined cell's furthest atom, of Mg, moved 1.64 Å; less sure, for a rearranged joined cell)"], "bonding": "shortest distance across 2.74 Å (Mg–Cr, the film's atom first); contacts within 1.17 times their covalent radii and 0.7 Å of both atoms' shortest: Mg–Cr 12.5 per nm² at 2.74–3.08 Å, Mg–Si 5.0 per nm² at 2.84–2.94 Å, Nd–Si 7.5 per nm² at 2.87–3.59 Å, Nd–Cr 17.5 per nm² at 2.99–3.60 Å", "structure": {"cell_A": [[4.466, 4.466, 0.0], [-4.466, 4.466, 0.0], [0.0, 0.0, 38.4]], "symbols": "Cr Cr Cr Si Cr Cr Cr Si Cr Cr Cr Si Cr Cr Cr Si Cr Cr Cr Si Cr Cr Cr Si Cr Cr Cr Si Cr Cr Cr Si Cr Cr Cr Si Cr Cr Cr Si Cr Cr Cr Si Cr Cr Cr Si Mg Mg Nd Mg Mg Nd Mg Mg Nd Mg Mg Nd Mg Mg Nd Mg Mg Nd", "substrate_atoms": 48, "positions_from_the_learned_potential_A": [[0.0, 2.22, 6.71], [-3.45, 4.47, 7.66], [-1.01, 4.47, 7.66], [2.23, 2.24, 7.6], [0.0, 2.23, 8.72], [-2.23, 5.59, 9.87], [2.23, 3.35, 9.87], [4.47, 4.47, 9.91], [0.0, 2.23, 11.04], [-3.35, 4.47, 12.1], [-1.12, 4.47, 12.1], [-2.23, 6.7, 12.1], [0.0, 2.23, 13.22], [-2.23, 5.58, 14.33], [2.23, 3.36, 14.33], [4.46, 4.47, 14.32], [0.0, 2.23, 15.49], [-3.36, 4.47, 16.52], [-1.1, 4.47, 16.57], [2.24, 2.25, 16.53], [0.0, 2.25, 17.73], [-2.24, 5.52, 18.62], [2.23, 3.4, 18.74], [-0.01, 8.9, 18.7], [0.0, 6.69, 6.71], [1.02, 4.47, 7.66], [3.45, 4.47, 7.66], [-2.23, 2.24, 7.6], [0.0, 6.7, 8.72], [2.23, 5.59, 9.87], [-2.23, 3.35, 9.87], [-0.0, 4.47, 9.91], [0.0, 6.7, 11.04], [1.12, 4.47, 12.1], [3.35, 4.47, 12.1], [2.23, 6.7, 12.1], [-0.0, 6.7, 13.22], [2.23, 5.58, 14.33], [-2.23, 3.36, 14.33], [0.0, 4.47, 14.34], [0.0, 6.7, 15.49], [1.1, 4.46, 16.59], [3.35, 4.47, 16.53], [2.23, 6.7, 16.53], [0.0, 6.67, 17.78], [2.21, 5.5, 18.67], [-2.23, 3.44, 18.65], [0.0, 4.48, 18.92], [-1.67, 2.7, 31.68], [-3.94, 4.96, 31.69], [1.66, 3.83, 30.67], [-1.68, 4.96, 29.68], [0.53, 7.16, 29.68], [-0.58, 1.6, 28.74], [-1.69, 7.18, 27.54], [0.55, 4.95, 27.54], [-2.8, 3.83, 26.48], [2.78, 4.95, 25.41], [0.55, 2.71, 25.41], [-0.57, 6.05, 24.29], [-1.79, 2.77, 23.46], [-3.9, 4.85, 23.43], [1.8, 4.0, 21.9], [-1.7, 4.97, 21.24], [0.47, 7.0, 20.69], [-0.28, 1.99, 20.76]], "relaxed_positions_A": [[0.0, 2.22, 6.71], [-3.45, 4.47, 7.66], [-1.01, 4.47, 7.66], [2.23, 2.24, 7.6], [0.0, 2.23, 8.72], [-2.23, 5.59, 9.87], [2.23, 3.35, 9.87], [4.47, 4.47, 9.91], [0.0, 2.23, 11.04], [-3.35, 4.47, 12.1], [-1.12, 4.47, 12.1], [-2.23, 6.7, 12.1], [0.0, 2.23, 13.22], [-2.23, 5.59, 14.34], [2.23, 3.34, 14.34], [4.47, 4.46, 14.34], [0.0, 2.23, 15.53], [-3.34, 4.48, 16.54], [-1.11, 4.47, 16.59], [2.24, 2.25, 16.57], [0.0, 2.25, 17.76], [-2.25, 5.57, 18.68], [2.23, 3.37, 18.78], [-0.01, 8.89, 18.73], [0.0, 6.69, 6.71], [1.02, 4.47, 7.66], [3.45, 4.47, 7.66], [-2.23, 2.24, 7.6], [0.0, 6.7, 8.72], [2.23, 5.59, 9.87], [-2.23, 3.35, 9.87], [-0.0, 4.47, 9.91], [0.0, 6.7, 11.04], [1.12, 4.47, 12.1], [3.35, 4.47, 12.1], [2.23, 6.7, 12.1], [0.0, 6.7, 13.22], [2.23, 5.59, 14.34], [-2.23, 3.35, 14.34], [0.0, 4.47, 14.36], [-0.0, 6.7, 15.53], [1.11, 4.47, 16.6], [3.35, 4.48, 16.55], [2.23, 6.71, 16.56], [-0.0, 6.67, 17.8], [2.22, 5.54, 18.7], [-2.21, 3.43, 18.7], [0.01, 4.48, 18.94], [-1.7, 2.62, 31.71], [-3.97, 4.88, 31.71], [1.63, 3.75, 30.69], [-1.7, 4.88, 29.7], [0.5, 7.08, 29.7], [-0.6, 1.52, 28.76], [-1.71, 7.1, 27.56], [0.52, 4.87, 27.57], [-2.83, 3.75, 26.5], [2.75, 4.87, 25.44], [0.52, 2.63, 25.44], [-0.62, 5.94, 24.33], [-1.8, 2.68, 23.46], [-3.92, 4.78, 23.42], [1.93, 3.98, 21.93], [-1.67, 4.99, 21.3], [0.53, 7.02, 20.79], [-0.22, 2.01, 20.73]], "largest_force_eV_per_A": 0.073}, "run_times": ["structure search with the learned potential PET-MAD and D3 (66 atoms): 195 s on 16 vCPUs (AMD EPYC).", "r²SCAN+rVV10 relaxation of a slab in our DFT code, 7 runs (18 to 66 atoms): 35 to 498 s each on 16 vCPUs (AMD EPYC, Intel Xeon).", "r²SCAN+rVV10 single point of a slab in our DFT code, 7 runs (18 to 66 atoms): 24 to 186 s each on 16 vCPUs (AMD EPYC, Intel Xeon)."]}